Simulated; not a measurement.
{"formula": "Rb2TcI2Cl4", "space_group": "I4/mmm", "property": "magnetic ordering temperature, exchange couplings and magnons", "method": {"name": "r²SCAN+rVV10 fit to collinear orders' energies, with a classical Monte Carlo", "program": "The DFT code and UppASD 6.0.2", "known_error": "On insulators in our tests, it came within a quarter of the measured ordering temperature for 8 of 17, and was mostly too high."}, "notes": ["The couplings are from the energies of collinear orders, with the relaxed crystal held. 10 runs were made, in cells of up to 36 atoms. The k-meshes have 9 to 32 points.", "The magnons are from linear spin-wave theory without anisotropy.", "The Curie–Weiss temperature is much rougher than an ordering temperature, and can have the wrong sign where couplings compete.", "A coupling's neighbours are the number of such pairs that an atom of its first site has, on average.", "With the same couplings, quantum spins S would have mean-field and Curie–Weiss temperatures (S + 1)/S times as large as these classical ones.", "The values leave out spin–orbit coupling.", "The remaining notes are on the crystal's structure and ground state.", "Without a U, the gap in r²SCAN+rVV10 of a compound with moments on an open d shell can be several times too narrow.", "With spin–orbit coupling a gap in r²SCAN+rVV10 is usually too narrow, so it needn't be nearer the real one than the gap without.", "r²SCAN+rVV10 can choose the wrong magnetic order, or give one to a crystal that really has none."], "structure": {"cell": {"a": 7.489, "c": 10.109}, "sites": [["Rb", "4d", 0, 0.5, 0.25], ["Tc", "2a", 0, 0, 0], ["I", "4e", 0, 0, 0.2706], ["Cl", "8h", 0.2232, 0.2232, 0]], "relaxed_in": "r²SCAN+rVV10", "starting_structure": "a calculated one from the Alexandria database"}, "values": {"neel_temperature_K": 41, "mean_field_temperature_K": 55, "curie_weiss_temperature_K": -69, "model_keeps_the_order": true, "magnon_bandwidth_meV": 11, "fastest_magnon_speed_km_per_s": 8.2, "slowest_magnon_speed_km_per_s": 5.4, "mean_spins_with_what_they_induce_μB": {"Tc": 3.0}, "chief_couplings": [{"pair": "Tc–Tc", "distance_Å": 7.32, "neighbours": 8, "spins": "opposed", "J_meV": -2.0}, {"pair": "Tc–Tc", "distance_Å": 7.49, "neighbours": 4, "spins": "parallel", "J_meV": -0.45}]}, "ground_state": {"method": "r²SCAN+rVV10", "program": "dft", "energy_above_hull_meV_per_atom": 22, "magnetic_order": "antiferromagnetic"}, "notes_on_the_results": {"notes": ["They are fitted to E = −Σ J e·e over pairs of unit vectors, so a positive J favours parallel spins. There are 2 couplings, out to 7.5 Å, which take in those of longer bonds. The fit misses the energies by 0.12 meV per spin, where those energies span 16 meV per spin.", "All of one atom's couplings add up to: Tc +14.2 meV. In such a sum each counts as positive where it favours this order. In the model, parallel spins lie 16 meV per spin above this order, with the structure held.", "In the model this order is stable against every small turn, so no spiral, canting or other order lies lower."]}, "run_times": {"this_property": ["r²SCAN+rVV10 single point, 2 runs (18 atoms, 3×3×3 k-mesh, spin-polarised): 19 to 20 s each on 4 vCPUs (Intel Xeon).", "r²SCAN+rVV10 single point, 8 runs (spin-polarised): from 8 s (18 atoms, 18 k-points) to 37 s (36 atoms, 12 k-points) on 16 vCPUs (Intel Xeon), summing to 2.5 min.", "UppASD, classical Heisenberg Monte Carlo temperature scan with the model's ground state and spin waves (2 spins and 12 couplings per cell, supercells of some thousands of spins): 19 s on 16 vCPUs (Intel Xeon).", "Together these used 47 vCPU-minutes."]}}